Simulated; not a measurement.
{"series": "on α-cristobalite SiO₂(101) with 4.9 single silanols per nm²: first Si(nPr)L₃ binds at O–H and loses L as HL; and in this step an H atom takes the grafted group's L, as HL", "what_changes": "the ligand L", "about": "These values are gathered from the members' own records, and the series may have further members that aren't given here. A pair of members is compared in the methods that have both. The methods disagree on it if two put it in opposite orders, each by more than any stated margin, and it's otherwise too close to tell if one is within that margin. Signs are counted likewise. A percentage is null where the mean size is within the margin. Agreement between methods doesn't show that they're right.", "quantities": [{"quantity": "the barrier from the lowest earlier minimum on the surface to the saddle, in eV", "methods_and_checks": ["Plane-wave PAW DFT on slabs in the DFT code, with no zero-point terms. A learned potential proposed the structures, r²SCAN+rVV10 converged them, and any other method is a single point on those. This sort of step hasn't been checked against measurements. Where 17 of our saddles' energies from the gas were set against experiments, mostly for small molecules on silicon and metals, r²SCAN+rVV10 was off by 0.38 eV on average (70% of their mean size), and too low in 16. On the same structures the error was 0.30 eV (55%) in rev-vdW-DF2, 0.28 eV (51%) in RPBE. RPBE has no dispersion term, so can put a state that dispersion binds, as it does a large adsorbed molecule, far too high. The methods' agreement is therefore also counted without it. A value “on a cluster” is a hybrid's on the slab, corrected to the named method on a cluster that is cut from it, and so isn't independent of that hybrid's."], "members": [{"member": "Cl", "note": "Its radical was aimed by rule, with no wider search.", "r²SCAN+rVV10": 0.64, "CCSD(T) on a cluster": 0.97, "HSE06-D3(BJ)": 0.75, "rev-vdW-DF2": 0.44, "RPBE": 0.52, "ωB97M-V": 0.95}, {"member": "OMe", "note": "Its radical was aimed by rule.", "r²SCAN+rVV10": 1.22, "CCSD(T) on a cluster": 1.68, "HSE06-D3(BJ)": 1.36, "rev-vdW-DF2": 0.96, "RPBE": 0.98, "ωB97M-V": 1.5}], "agreement": {"margin": 0.03, "all methods but CCSD(T) on a cluster and RPBE": {"on_each_member's_sign": {"agree": 2, "disagree": 0}, "on_each_pair's_order": {"agree": 1, "disagree": 0}}, "all methods": {"on_each_member's_sign": {"agree": 2, "disagree": 0}, "on_each_pair's_order": {"agree": 1, "disagree": 0}}, "HSE06-D3(BJ) against r²SCAN+rVV10": {"on_each_member's_sign": {"agree": 2, "disagree": 0}, "on_each_pair's_order": {"agree": 1, "disagree": 0}, "mean_difference": 0.125, "mean_absolute_difference_as_percent_of_the_mean_size": 13.4, "mean_absolute_difference_in_changes_between_members_as_percent_of_their_mean_size": 5.2}, "rev-vdW-DF2 against r²SCAN+rVV10": {"on_each_member's_sign": {"agree": 2, "disagree": 0}, "on_each_pair's_order": {"agree": 1, "disagree": 0}, "mean_difference": -0.23, "mean_absolute_difference_as_percent_of_the_mean_size": 24.7, "mean_absolute_difference_in_changes_between_members_as_percent_of_their_mean_size": 10.3}, "ωB97M-V against r²SCAN+rVV10": {"on_each_member's_sign": {"agree": 2, "disagree": 0}, "on_each_pair's_order": {"agree": 1, "disagree": 0}, "mean_difference": 0.295, "mean_absolute_difference_as_percent_of_the_mean_size": 31.7, "mean_absolute_difference_in_changes_between_members_as_percent_of_their_mean_size": 5.2}, "CCSD(T) on a cluster against r²SCAN+rVV10": {"on_each_member's_sign": {"agree": 2, "disagree": 0}, "on_each_pair's_order": {"agree": 1, "disagree": 0}, "mean_difference": 0.395, "mean_absolute_difference_as_percent_of_the_mean_size": 42.5, "mean_absolute_difference_in_changes_between_members_as_percent_of_their_mean_size": 22.4}, "RPBE against r²SCAN+rVV10": {"on_each_member's_sign": {"agree": 2, "disagree": 0}, "on_each_pair's_order": {"agree": 1, "disagree": 0}, "mean_difference": -0.18, "mean_absolute_difference_as_percent_of_the_mean_size": 19.4, "mean_absolute_difference_in_changes_between_members_as_percent_of_their_mean_size": 20.7}}}, {"quantity": "the largest rise on the whole way from the reactants to the products, any desorption included, in eV", "methods_and_checks": ["Plane-wave PAW DFT on slabs in the DFT code, with no zero-point terms. A learned potential proposed the structures, r²SCAN+rVV10 converged them, and any other method is a single point on those. This sort of step hasn't been checked against measurements. Where 17 of our saddles' energies from the gas were set against experiments, mostly for small molecules on silicon and metals, r²SCAN+rVV10 was off by 0.38 eV on average (70% of their mean size), and too low in 16. On the same structures the error was 0.30 eV (55%) in rev-vdW-DF2, 0.28 eV (51%) in RPBE. RPBE has no dispersion term, so can put a state that dispersion binds, as it does a large adsorbed molecule, far too high. The methods' agreement is therefore also counted without it. A value “on a cluster” is a hybrid's on the slab, corrected to the named method on a cluster that is cut from it, and so isn't independent of that hybrid's."], "members": [{"member": "Cl", "note": "Its radical was aimed by rule, with no wider search.", "r²SCAN+rVV10": 0.64, "CCSD(T) on a cluster": 0.97, "HSE06-D3(BJ)": 0.75, "rev-vdW-DF2": 0.44, "RPBE": 0.56, "ωB97M-V": 0.98}, {"member": "OMe", "note": "Its radical was aimed by rule.", "r²SCAN+rVV10": 1.22, "CCSD(T) on a cluster": 1.69, "HSE06-D3(BJ)": 1.36, "rev-vdW-DF2": 0.96, "RPBE": 1.03, "ωB97M-V": 1.54}], "agreement": {"margin": 0.03, "all methods but CCSD(T) on a cluster and RPBE": {"on_each_member's_sign": {"agree": 2, "disagree": 0}, "on_each_pair's_order": {"agree": 1, "disagree": 0}}, "all methods": {"on_each_member's_sign": {"agree": 2, "disagree": 0}, "on_each_pair's_order": {"agree": 1, "disagree": 0}}, "HSE06-D3(BJ) against r²SCAN+rVV10": {"on_each_member's_sign": {"agree": 2, "disagree": 0}, "on_each_pair's_order": {"agree": 1, "disagree": 0}, "mean_difference": 0.125, "mean_absolute_difference_as_percent_of_the_mean_size": 13.4, "mean_absolute_difference_in_changes_between_members_as_percent_of_their_mean_size": 5.2}, "rev-vdW-DF2 against r²SCAN+rVV10": {"on_each_member's_sign": {"agree": 2, "disagree": 0}, "on_each_pair's_order": {"agree": 1, "disagree": 0}, "mean_difference": -0.23, "mean_absolute_difference_as_percent_of_the_mean_size": 24.7, "mean_absolute_difference_in_changes_between_members_as_percent_of_their_mean_size": 10.3}, "ωB97M-V against r²SCAN+rVV10": {"on_each_member's_sign": {"agree": 2, "disagree": 0}, "on_each_pair's_order": {"agree": 1, "disagree": 0}, "mean_difference": 0.33, "mean_absolute_difference_as_percent_of_the_mean_size": 35.5, "mean_absolute_difference_in_changes_between_members_as_percent_of_their_mean_size": 3.4}, "CCSD(T) on a cluster against r²SCAN+rVV10": {"on_each_member's_sign": {"agree": 2, "disagree": 0}, "on_each_pair's_order": {"agree": 1, "disagree": 0}, "mean_difference": 0.4, "mean_absolute_difference_as_percent_of_the_mean_size": 43.0, "mean_absolute_difference_in_changes_between_members_as_percent_of_their_mean_size": 24.1}, "RPBE against r²SCAN+rVV10": {"on_each_member's_sign": {"agree": 2, "disagree": 0}, "on_each_pair's_order": {"agree": 1, "disagree": 0}, "mean_difference": -0.135, "mean_absolute_difference_as_percent_of_the_mean_size": 14.5, "mean_absolute_difference_in_changes_between_members_as_percent_of_their_mean_size": 19.0}}}, {"quantity": "the saddle's energy from the gas, in eV", "methods_and_checks": ["Plane-wave PAW DFT on slabs in the DFT code, with no zero-point terms. A learned potential proposed the structures, r²SCAN+rVV10 converged them, and any other method is a single point on those. This sort of step hasn't been checked against measurements. Where 17 of our saddles' energies from the gas were set against experiments, mostly for small molecules on silicon and metals, r²SCAN+rVV10 was off by 0.38 eV on average (70% of their mean size), and too low in 16. On the same structures the error was 0.30 eV (55%) in rev-vdW-DF2, 0.28 eV (51%) in RPBE. RPBE has no dispersion term, so can put a state that dispersion binds, as it does a large adsorbed molecule, far too high. The methods' agreement is therefore also counted without it. A value “on a cluster” is a hybrid's on the slab, corrected to the named method on a cluster that is cut from it, and so isn't independent of that hybrid's."], "members": [{"member": "Cl", "note": "Its radical was aimed by rule, with no wider search.", "r²SCAN+rVV10": 0.6, "CCSD(T) on a cluster": 0.97, "HSE06-D3(BJ)": 0.74, "rev-vdW-DF2": 0.4, "RPBE": 0.56, "ωB97M-V": 0.98}, {"member": "OMe", "note": "Its radical was aimed by rule.", "r²SCAN+rVV10": 1.16, "CCSD(T) on a cluster": 1.69, "HSE06-D3(BJ)": 1.34, "rev-vdW-DF2": 0.91, "RPBE": 1.03, "ωB97M-V": 1.54}], "agreement": {"margin": 0.03, "all methods but CCSD(T) on a cluster and RPBE": {"on_each_member's_sign": {"agree": 2, "disagree": 0}, "on_each_pair's_order": {"agree": 1, "disagree": 0}}, "all methods": {"on_each_member's_sign": {"agree": 2, "disagree": 0}, "on_each_pair's_order": {"agree": 1, "disagree": 0}}, "HSE06-D3(BJ) against r²SCAN+rVV10": {"on_each_member's_sign": {"agree": 2, "disagree": 0}, "on_each_pair's_order": {"agree": 1, "disagree": 0}, "mean_difference": 0.16, "mean_absolute_difference_as_percent_of_the_mean_size": 18.2, "mean_absolute_difference_in_changes_between_members_as_percent_of_their_mean_size": 7.1}, "rev-vdW-DF2 against r²SCAN+rVV10": {"on_each_member's_sign": {"agree": 2, "disagree": 0}, "on_each_pair's_order": {"agree": 1, "disagree": 0}, "mean_difference": -0.225, "mean_absolute_difference_as_percent_of_the_mean_size": 25.6, "mean_absolute_difference_in_changes_between_members_as_percent_of_their_mean_size": 8.9}, "ωB97M-V against r²SCAN+rVV10": {"on_each_member's_sign": {"agree": 2, "disagree": 0}, "on_each_pair's_order": {"agree": 1, "disagree": 0}, "mean_difference": 0.38, "mean_absolute_difference_as_percent_of_the_mean_size": 43.2, "mean_absolute_difference_in_changes_between_members_as_percent_of_their_mean_size": 0.0}, "CCSD(T) on a cluster against r²SCAN+rVV10": {"on_each_member's_sign": {"agree": 2, "disagree": 0}, "on_each_pair's_order": {"agree": 1, "disagree": 0}, "mean_difference": 0.45, "mean_absolute_difference_as_percent_of_the_mean_size": 51.1, "mean_absolute_difference_in_changes_between_members_as_percent_of_their_mean_size": 28.6}, "RPBE against r²SCAN+rVV10": {"on_each_member's_sign": {"agree": 2, "disagree": 0}, "on_each_pair's_order": {"agree": 1, "disagree": 0}, "mean_difference": -0.085, "mean_absolute_difference_as_percent_of_the_mean_size": 9.7, "mean_absolute_difference_in_changes_between_members_as_percent_of_their_mean_size": 16.1}}}, {"quantity": "the adsorption energy, in eV", "methods_and_checks": ["Plane-wave PAW DFT on slabs in the DFT code, with no zero-point terms. A learned potential proposed the structures, r²SCAN+rVV10 converged them, and any other method is a single point on those. This sort of step hasn't been checked against measurements. Where 17 of our saddles' energies from the gas were set against experiments, mostly for small molecules on silicon and metals, r²SCAN+rVV10 was off by 0.38 eV on average (70% of their mean size), and too low in 16. On the same structures the error was 0.30 eV (55%) in rev-vdW-DF2, 0.28 eV (51%) in RPBE. RPBE has no dispersion term, so can put a state that dispersion binds, as it does a large adsorbed molecule, far too high. The methods' agreement is therefore also counted without it. A value “on a cluster” is a hybrid's on the slab, corrected to the named method on a cluster that is cut from it, and so isn't independent of that hybrid's."], "members": [{"member": "Cl", "note": "Its radical was aimed by rule, with no wider search.", "r²SCAN+rVV10": -0.04, "CCSD(T) on a cluster": 0.0, "HSE06-D3(BJ)": -0.02, "rev-vdW-DF2": -0.04, "RPBE": 0.04, "ωB97M-V": 0.03}, {"member": "OMe", "note": "Its radical was aimed by rule.", "r²SCAN+rVV10": -0.06, "CCSD(T) on a cluster": 0.01, "HSE06-D3(BJ)": -0.02, "rev-vdW-DF2": -0.05, "RPBE": 0.05, "ωB97M-V": 0.03}], "agreement": {"margin": 0.03, "all methods but CCSD(T) on a cluster and RPBE": {"on_each_member's_sign": {"agree": 0, "disagree": 0, "too_close_to_tell": 2}, "on_each_pair's_order": {"agree": 0, "disagree": 0, "too_close_to_tell": 1}}, "all methods": {"on_each_member's_sign": {"agree": 0, "disagree": 2}, "on_each_pair's_order": {"agree": 0, "disagree": 0, "too_close_to_tell": 1}}, "HSE06-D3(BJ) against r²SCAN+rVV10": {"on_each_member's_sign": {"agree": 0, "disagree": 0, "too_close_to_tell": 2}, "on_each_pair's_order": {"agree": 0, "disagree": 0, "too_close_to_tell": 1}, "mean_difference": 0.03, "mean_absolute_difference_as_percent_of_the_mean_size": 60.0, "mean_absolute_difference_in_changes_between_members_as_percent_of_their_mean_size": null}, "rev-vdW-DF2 against r²SCAN+rVV10": {"on_each_member's_sign": {"agree": 2, "disagree": 0}, "on_each_pair's_order": {"agree": 0, "disagree": 0, "too_close_to_tell": 1}, "mean_difference": 0.005, "mean_absolute_difference_as_percent_of_the_mean_size": 10.0, "mean_absolute_difference_in_changes_between_members_as_percent_of_their_mean_size": null}, "ωB97M-V against r²SCAN+rVV10": {"on_each_member's_sign": {"agree": 0, "disagree": 0, "too_close_to_tell": 2}, "on_each_pair's_order": {"agree": 0, "disagree": 0, "too_close_to_tell": 1}, "mean_difference": 0.08, "mean_absolute_difference_as_percent_of_the_mean_size": 160.0, "mean_absolute_difference_in_changes_between_members_as_percent_of_their_mean_size": null}, "CCSD(T) on a cluster against r²SCAN+rVV10": {"on_each_member's_sign": {"agree": 0, "disagree": 0, "too_close_to_tell": 2}, "on_each_pair's_order": {"agree": 0, "disagree": 0, "too_close_to_tell": 1}, "mean_difference": 0.055, "mean_absolute_difference_as_percent_of_the_mean_size": 110.0, "mean_absolute_difference_in_changes_between_members_as_percent_of_their_mean_size": null}, "RPBE against r²SCAN+rVV10": {"on_each_member's_sign": {"agree": 0, "disagree": 2}, "on_each_pair's_order": {"agree": 0, "disagree": 0, "too_close_to_tell": 1}, "mean_difference": 0.095, "mean_absolute_difference_as_percent_of_the_mean_size": 190.0, "mean_absolute_difference_in_changes_between_members_as_percent_of_their_mean_size": null}}}, {"quantity": "the reaction energy, in eV", "methods_and_checks": ["Plane-wave PAW DFT on slabs in the DFT code, with no zero-point terms. A learned potential proposed the structures, r²SCAN+rVV10 converged them, and any other method is a single point on those. This sort of step hasn't been checked against measurements. Where 17 of our saddles' energies from the gas were set against experiments, mostly for small molecules on silicon and metals, r²SCAN+rVV10 was off by 0.38 eV on average (70% of their mean size), and too low in 16. On the same structures the error was 0.30 eV (55%) in rev-vdW-DF2, 0.28 eV (51%) in RPBE. RPBE has no dispersion term, so can put a state that dispersion binds, as it does a large adsorbed molecule, far too high. The methods' agreement is therefore also counted without it. A value “on a cluster” is a hybrid's on the slab, corrected to the named method on a cluster that is cut from it, and so isn't independent of that hybrid's."], "members": [{"member": "Cl", "note": "Its radical was aimed by rule, with no wider search.", "r²SCAN+rVV10": 0.41, "CCSD(T) on a cluster": 0.48, "HSE06-D3(BJ)": 0.45, "rev-vdW-DF2": 0.2, "RPBE": -0.04, "ωB97M-V": 0.55}, {"member": "OMe", "note": "Its radical was aimed by rule.", "r²SCAN+rVV10": 0.84, "CCSD(T) on a cluster": 1.02, "HSE06-D3(BJ)": 0.81, "rev-vdW-DF2": 0.61, "RPBE": 0.09, "ωB97M-V": 1.04}], "agreement": {"margin": 0.03, "all methods but CCSD(T) on a cluster and RPBE": {"on_each_member's_sign": {"agree": 2, "disagree": 0}, "on_each_pair's_order": {"agree": 1, "disagree": 0}}, "all methods": {"on_each_member's_sign": {"agree": 1, "disagree": 1}, "on_each_pair's_order": {"agree": 1, "disagree": 0}}, "HSE06-D3(BJ) against r²SCAN+rVV10": {"on_each_member's_sign": {"agree": 2, "disagree": 0}, "on_each_pair's_order": {"agree": 1, "disagree": 0}, "mean_difference": 0.005, "mean_absolute_difference_as_percent_of_the_mean_size": 5.6, "mean_absolute_difference_in_changes_between_members_as_percent_of_their_mean_size": 16.3}, "rev-vdW-DF2 against r²SCAN+rVV10": {"on_each_member's_sign": {"agree": 2, "disagree": 0}, "on_each_pair's_order": {"agree": 1, "disagree": 0}, "mean_difference": -0.22, "mean_absolute_difference_as_percent_of_the_mean_size": 35.2, "mean_absolute_difference_in_changes_between_members_as_percent_of_their_mean_size": 4.7}, "ωB97M-V against r²SCAN+rVV10": {"on_each_member's_sign": {"agree": 2, "disagree": 0}, "on_each_pair's_order": {"agree": 1, "disagree": 0}, "mean_difference": 0.17, "mean_absolute_difference_as_percent_of_the_mean_size": 27.2, "mean_absolute_difference_in_changes_between_members_as_percent_of_their_mean_size": 14.0}, "CCSD(T) on a cluster against r²SCAN+rVV10": {"on_each_member's_sign": {"agree": 2, "disagree": 0}, "on_each_pair's_order": {"agree": 1, "disagree": 0}, "mean_difference": 0.125, "mean_absolute_difference_as_percent_of_the_mean_size": 20.0, "mean_absolute_difference_in_changes_between_members_as_percent_of_their_mean_size": 25.6}, "RPBE against r²SCAN+rVV10": {"on_each_member's_sign": {"agree": 1, "disagree": 1}, "on_each_pair's_order": {"agree": 1, "disagree": 0}, "mean_difference": -0.6, "mean_absolute_difference_as_percent_of_the_mean_size": 96.0, "mean_absolute_difference_in_changes_between_members_as_percent_of_their_mean_size": 69.8}}}]}